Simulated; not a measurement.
{"formula": "Ca4GdO(BO3)3", "space_group": "Cm", "property": "magnetocrystalline anisotropy and orbital moments", "method": {"name": "r²SCAN with spin–orbit coupling, in the projected form, by second variation, and then self-consistently", "program": "dft", "known_error": "On insulators of Gd and Eu in our tests, the results that passed our checks missed the measured anisotropy by up to 0.4 meV for each such atom. r²SCAN has no unique form for spins that can tilt. On 60 random magnets with small cells, in the DFT code but with older PAW data and coarser k-meshes, the spin–orbit part in its multicollinear form, which we trust less, differed from the projected form's by a median of 21%, and had the other sign for 6."}, "notes": ["A half-filled f shell has next to no orbital moment, so its own anisotropy is small. In our tests on gadolinium and on compounds of it and of europium, the results that passed our checks missed the measured anisotropy by up to 0.4 meV for each such atom in insulators, in r²SCAN, and by up to 1.8 in metals, in PBEsol.", "The anisotropy is for 0 K, and includes the dipolar energy. We haven't tested the orbital moments against measurements.", "The remaining notes are on the crystal's structure and ground state.", "The gap in r²SCAN is typically 20 to 30% too narrow, by our tests.", "r²SCAN can choose the wrong magnetic order, or give one to a crystal that really has none."], "values": {"anisotropy_constant_MJ_per_m3": 0.062, "anisotropy_energy_meV_per_magnetic_atom": 0.087, "easy_axis": "[−0.07 1 −0.07]", "hard_axis": "[−0.10 0 1]", "direction_is_clear_of_the_known_error": false, "orbital_moments_μB": {"spins along [−0.07 1 −0.07]": {"Gd": 0.017}, "spins along [1 0.02 0.90]": {"Gd": 0.016}}}, "structure": {"cell": {"a": 8.077, "b": 15.998, "c": 3.552, "beta": 101.28}, "sites": [["Ca", "4b", 0, 0.1127, 0], ["Ca", "4b", 0.1227, 0.3175, 0.3293], ["Gd", "2a", 0.3592, 0, 0.6728], ["B", "2a", 0.7341, 0, 0.3733], ["B", "4b", 0.3093, 0.1944, 0.7549], ["O", "2a", 0.1855, 0, 0.0924], ["O", "2a", 0.5599, 0, 0.2765], ["O", "4b", 0.1521, 0.1718, 0.5572], ["O", "4b", 0.3201, 0.4253, 0.4214], ["O", "4b", 0.3279, 0.269, 0.9502], ["O", "4b", 0.4472, 0.1429, 0.7527]], "relaxed_in": "r²SCAN", "starting_structure": "a measured one from the Crystallography Open Database"}, "ground_state": {"method": "r²SCAN", "program": "dft", "energy_above_hull_meV_per_atom": 0, "magnetic_order": "antiferromagnetic"}, "notes_on_the_results": {"notes": ["In the calculated order, spins are opposed in all of the Gd–Gd pairs at 3.55 Å. The real crystal's pattern can be another.", "Spin–orbit coupling is added to the collinear state by second variation, and then self-consistently. In r²SCAN the spin moments within atomic spheres are Gd ±6.84 μB. Without spin–orbit coupling, and on a rough k-mesh, the gap is about 4.9 eV. With the coupling, the narrowest in the self-consistent runs is 4.74 eV.", "The easiest direction comes out as [−0.07 1 −0.07]. Spins along [1 0.02 0.90] cost 0.087 meV per magnetic atom more, and along [−0.10 0 1], the hardest, 0.288. The barrier between the first two is K = 0.062 MJ/m³. K is less than semilocal functionals can miss by for half-filled f shells, so which direction is easier isn't settled. The order has less symmetry than the crystal, and this is for the domain whose spins are reversed by the shortest step along [1 −1 0] and kept by that along [110].", "In meV per magnetic atom, the energy along [1 0.02 0.90] less that along [−0.07 1 −0.07] is made of +0.078 from spin–orbit coupling in second variation, +0.005 from making it self-consistent and +0.004 from the dipolar fields between the atoms (without a sample's shape). Half the change in each element's spin–orbit energy is Ca +0.000, Gd +0.066, B +0.000, O +0.001. That splits what two elements cause together equally between them, and would add up to the first part if second order were exact.", "Orbital moments are means over a site's atoms, projected on orthogonalised (Löwdin) atomic orbitals, in second variation, and positive where parallel to the atom's spin.", "The dipolar part is summed over the spin density of the run without spin–orbit coupling. It leaves out each atom's field on itself, taking an atom to be all the points that lie nearest to it. With touching spheres as the atoms, it would be +0.006 meV per magnetic atom, in place of +0.004.", "In its projected form, r²SCAN sees the spin density only along the direction that is being tested, so a tilt of the spins away from that direction has no exchange field.", "The finest k-mesh has 288 points, with a smearing of 0.05 eV. The directions are compared by their free energies at that smearing. The PAW data and the cutoff, of 594 eV, are the defaults of the DFT code."]}, "run_times": {"this_property": ["r²SCAN single point (36 atoms, 36 k-points, spin-polarised): 36 s on 60 vCPUs (Intel Xeon).", "NumPy and SciPy, dipolar sum over the spin density: 17 s on 60 vCPUs (Intel Xeon).", "r²SCAN single point with force-theorem magnetic anisotropy, continued from the converged state (36 atoms, 36 k-points, 288-point k-mesh for the non-self-consistent bands, spin-polarised): 4.2 min on 60 vCPUs (Intel Xeon).", "r²SCAN+SOC single point, 6 runs (36 atoms, 288 k-points, non-collinear): 4.2 to 8.8 min each on 60 vCPUs (Intel Xeon), summing to 35 min.", "Together these used 41 vCPU-hours."]}}